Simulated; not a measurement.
{"fragment": "CH3CH2C(O)CHCHCCHCH", "formula": "C8H9O", "face": "Mo(110)", "about": "Part of a network of reactions for the thermal atomic layer deposition of Mo on itself. The slab was cut from the crystal at rev-vdW-DF2's lattice (a = 3.149 Å), and is 6.7 Å thick, with its lowest 50% of atoms held. In rev-vdW-DF2's tests of this slab with Cl, CO and an adatom, a finer k-mesh than the energies' moved an energy of adsorption by up to 0.03 eV (1.5%), a wider cell (where the site was the same) by 0.02 eV (0.8%), and more held layers by 0.02 eV (0.9%), where the percentages are of those energies' mean size. ", "method": "Plane-wave PAW DFT. rev-vdW-DF2 made the structures and vibrations, from starts that learned potentials proposed, and r²SCAN+rVV10, optB88-vdW and RPBE are single points on those structures. optB88-vdW is close kin to rev-vdW-DF2, so their agreement shows little, and RPBE has no dispersion, so it binds large fragments too weakly. A star marks what is adsorbed. Each fragment is alone in its cell on a clean face, where a film that grows is crowded and rough. Energies are electronic, with no zero-point energy unless they say so. The slab is Mo64, with its lowest 32 atoms held, in a cell of 1.12 nm² by 25 Å, with a dipole correction. Its k-mesh is 2×2 shifted for structures and 3×3 for energies, which are extrapolated from a Gaussian smearing of 0.2 eV. Each energy had a search for lower electronic states. rev-vdW-DF2's also tested for a magnet, and the other methods have spin only where it found one. Free molecules and solids were relaxed in rev-vdW-DF2 too, in cells and meshes of their own, and each method has one cutoff for them and the slab. Atoms count as bonded within 1.22 times the sum of their covalent radii plus 0.1 Å, and hollows of different stacking aren't told apart. Wavenumbers are with the slab held still, so by the reduced mass the stretch of a bond to one of its atoms is too low, by up to about half where that atom is much the lighter.", "search": "The learned potential PET-MAD relaxed 112 starts, which were made by docking it at random sites. It then tried 96 changes to the lowest. Another learned potential relaxed 144 more starts. DFT relaxed 5 of the proposed structures.", "known_errors": ["Against 9 binding energies of H, O and small molecules on Ru, Rh and Ir, derived from measurements, the mean absolute error was 0.33 eV (29% of the mean size) in rev-vdW-DF2, 0.49 (43%) in r²SCAN+rVV10, 0.33 (29%) in optB88-vdW and 0.29 (25%) in RPBE. In rev-vdW-DF2, all of them were too strong. RPBE's error is mostly that of NH₃ and two alkanes, which it binds too weakly or not at all. In rev-vdW-DF2, 7 differences between them of over 0.2 eV (0.61 on average) were 25% off, and 100% had the right sign. So rev-vdW-DF2 missed our pass mark (0.2 eV and 25%, with differences under 50% off and 85% right in sign). Trends between faces are barely tested. No measured case had a halogen, a precursor or a large ligand, or was on Mo or a compound.", "A random 75 early fragments were searched again, about three times as hard and from another seed. In rev-vdW-DF2 that found a state over 0.1 eV lower (3% of a mean formation energy) in 6 of them, by at most 0.8 eV. The larger ones among them had had about 50 to 65 starts on PET-MAD, where later ones have 112."], "first_starts_that_became_something_else_on_PET-MAD": {"CH3CH2C(O)CHCHCCCH* + H*": 2, "cyclo[C(CH2CH3)(O)CHCHCCHCH]*": 2, "cyclo[CCHCH(C(CH2CH3)(O))CHCH]*": 1, "cyclo[C(CHCHC(CH2CH3)(O))CHCH]*": 1}, "formation_energy_eV": {"reaction": "8 CH4(g) + H2O(g) → CH3CH2C(O)CHCHCCHCH* + 12.5 H2(g)", "rev-vdW-DF2": 4.59, "r²SCAN+rVV10": 5.29, "optB88-vdW": 4.65, "RPBE": 7.86, "range": "3.27 eV, 58% of their mean size (0.70 eV without RPBE)", "signs": "agree"}, "in_rev-vdW-DF2": {"bonded": "C to 3 Mo (×2); C to 1 Mo (×3); C to 2 Mo; H to 1 Mo; O to 2 Mo", "bonds_to_the_slab_Å": {"C1–Mo(s)": [2.15, 2.29, 2.35], "C3–Mo(s)": [2.26], "C5–Mo(s)": [2.18, 2.36, 2.54], "C6–Mo(s)": [2.25], "C8–Mo(s)": [2.35, 2.37], "H9–Mo(s)": [2.01], "C10–Mo(s)": [2.28], "O11–Mo(s)": [2.14, 2.21]}, "own_bonds_Å": {"C1–C3": 1.45, "C3–C5": 1.44, "C5–C6": 1.46, "C6–C8": 1.45, "C8–H9": 1.16, "C8–C10": 1.47, "C10–O11": 1.37, "C10–C12": 1.51, "C12–C15": 1.52}, "bader_charge_e": -2.29, "bader_charges_e": {"C1": -0.63, "C3": -0.14, "C5": -0.47, "C6": -0.17, "C8": -0.3, "C10": 0.38, "O11": -1.11, "C12": 0.06, "C15": 0.03}, "work_function_eV": {"clean": 4.84, "with_it": 4.22}, "d_band_centre_of_the_bonded_atoms_when_clean_eV": -0.21, "largest_move_of_a_slab_atom_Å": 0.13, "wavenumbers_cm-1": "65 107 119 151 207 239 260 275 292 325 365 388 396 421 435 459 507 519 569 618 672 725 752 770 813 954 964 1003 1037 1046 1080 1111 1139 1164 1175 1222 1229 1247 1310 1318 1351 1354 1410 1431 1443 2303 2717 2879 2913 2961 2964 2992 3014 3020", "poses_and_their_eV_above_it_on_the_structures_mesh": [["C to 3 Mo (×3); C to 2 Mo (×3); H to 1 Mo; O to 2 Mo", -0.03], ["C to 3 Mo (×2); C to 1 Mo (×3); C to 2 Mo; H to 1 Mo; O to 2 Mo", 0.0], ["C to 3 Mo (×3); C to 2 Mo (×3); H to 1 Mo; O to 2 Mo", 0.0], ["C to 3 Mo (×3); C to 2 Mo (×3); O to 2 Mo", 0.04], ["C to 3 Mo (×2); C to 2 Mo (×3); C to 1 Mo; O to 2 Mo", 0.59]], "structure_Å": "C1 0.00 0.00 1.57; H2 -0.86 0.49 2.10; C3 1.25 0.36 2.19; H4 1.25 1.06 3.05; C5 2.51 -0.15 1.71; C6 3.75 0.41 2.23; H7 3.70 1.19 3.00; C8 5.01 -0.20 1.87; H9 5.02 -1.36 1.97; C10 6.30 0.41 2.21; O11 7.41 -0.27 1.76; C12 6.47 1.22 3.47; H13 5.70 2.00 3.48; H14 6.24 0.55 4.32; C15 7.85 1.85 3.68; H16 8.10 2.52 2.84; H17 8.63 1.08 3.75; H18 7.86 2.44 4.60; Mo(s) -0.37 -1.52 0.09; Mo(s) -1.35 1.11 -0.01; Mo(s) 1.36 1.06 0.05; Mo(s) 2.36 -1.59 0.08; Mo(s) 4.08 1.00 0.09; Mo(s) 5.06 -1.62 -0.02; Mo(s) 6.83 1.07 0.09; Mo(s) 7.82 -1.57 0.12"}, "run_times": ["a search for a fragment's poses with the learned potential PET-MAD (82 atoms): 480 s on 16 vCPUs (AMD EPYC).", "relaxations with a learned potential, and not DFT (82 atoms): 23 s on one shared H100.", "rev-vdW-DF2 relaxation of a slab, 6 runs (64 to 82 atoms): 29 to 307 s each on 16 vCPUs (AMD EPYC).", "rev-vdW-DF2 single point on a slab, with a search for lower electronic states, 4 runs (64 to 82 atoms): 20 to 482 s each on 16 vCPUs (AMD EPYC).", "r²SCAN+rVV10 single point on a slab, with a search for lower electronic states, 2 runs (64 to 82 atoms): 166 to 198 s each on 16 vCPUs (AMD EPYC).", "optB88-vdW single point on a slab, with a search for lower electronic states, 2 runs (64 to 82 atoms): 41 to 74 s each on 16 vCPUs (AMD EPYC).", "RPBE single point on a slab, with a search for lower electronic states, 2 runs (64 to 82 atoms): 45 to 55 s each on 16 vCPUs (AMD EPYC).", "rev-vdW-DF2 force constants of an adsorbate by finite differences in the DFT code, 3 runs (82 atoms): 603 to 743 s each on 16 vCPUs (AMD EPYC)."]}